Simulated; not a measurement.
{"series": "β-Hydride elimination from NHMe in Al(NHMe)Z2, in the gas", "what_changes": "the ligand Z, which stays", "about": "These values are gathered from the members' own records, and the series may have further members that aren't given here. A pair of members is compared in the methods that have both. The methods disagree on it if two put it in opposite orders, each by more than any stated margin, and it's otherwise too close to tell if one is within that margin. Signs are counted likewise. A percentage is null where the mean size is within the margin. Agreement between methods doesn't show that they're right.", "quantities": [{"quantity": "the reaction's enthalpy at 298 K, in kJ/mol", "methods_and_checks": ["Single points, in Gaussian bases, on PBE0-D3(BJ) structures, with shared vibrational and spin–orbit terms. CCSD(T) is in a triple-zeta basis, with MP2's correction to quadruple zeta. A member may never have been made. The check that follows covers only the members that are marked as within it. On 16 measured enthalpies of reductive elimination (of H2, CH4, SiH4 or a halogen, mostly from groups 13 and 14), ωB97M-V is off by a mean of 11 kJ/mol (3.7%), and passes the marks that were set beforehand."], "members": [{"member": "AlH2(NHMe) (Z = H)", "ωB97M-V": 205.4, "PBE0-D3(BJ)": 216.4, "r²SCAN-D4": 214.9, "ωB97M(2)": 205.1, "CCSD(T)": 201.7}, {"member": "AlMe2(NHMe) (Z = Me)", "ωB97M-V": 202.9, "PBE0-D3(BJ)": 213.2, "r²SCAN-D4": 211.2, "ωB97M(2)": 202.6, "CCSD(T)": 200.0}, {"member": "AlCl2(NHMe) (Z = Cl)", "ωB97M-V": 197.6, "PBE0-D3(BJ)": 208.8, "r²SCAN-D4": 206.6, "ωB97M(2)": 197.8, "CCSD(T)": 194.9}, {"member": "Al(NHMe)3 (Z = NHMe, methylamido)", "ωB97M-V": 177.4, "PBE0-D3(BJ)": 188.0, "r²SCAN-D4": 184.7, "ωB97M(2)": 175.8, "CCSD(T)": 174.3}], "agreement": {"margin": 4.0, "all methods": {"on_each_member's_sign": {"agree": 4, "disagree": 0}, "on_each_pair's_order": {"agree": 5, "disagree": 0, "too_close_to_tell": 1}}, "PBE0-D3(BJ) against ωB97M-V": {"on_each_member's_sign": {"agree": 4, "disagree": 0}, "on_each_pair's_order": {"agree": 5, "disagree": 0, "too_close_to_tell": 1}, "mean_difference": 10.8, "mean_absolute_difference_as_percent_of_the_mean_size": 5.5, "mean_absolute_difference_in_changes_between_members_as_percent_of_their_mean_size": 3.5}, "r²SCAN-D4 against ωB97M-V": {"on_each_member's_sign": {"agree": 4, "disagree": 0}, "on_each_pair's_order": {"agree": 5, "disagree": 0, "too_close_to_tell": 1}, "mean_difference": 8.52, "mean_absolute_difference_as_percent_of_the_mean_size": 4.4, "mean_absolute_difference_in_changes_between_members_as_percent_of_their_mean_size": 8.2}, "ωB97M(2) against ωB97M-V": {"on_each_member's_sign": {"agree": 4, "disagree": 0}, "on_each_pair's_order": {"agree": 5, "disagree": 0, "too_close_to_tell": 1}, "mean_difference": -0.5, "mean_absolute_difference_as_percent_of_the_mean_size": 0.3, "mean_absolute_difference_in_changes_between_members_as_percent_of_their_mean_size": 6.0}, "CCSD(T) against ωB97M-V": {"on_each_member's_sign": {"agree": 4, "disagree": 0}, "on_each_pair's_order": {"agree": 5, "disagree": 0, "too_close_to_tell": 1}, "mean_difference": -3.1, "mean_absolute_difference_as_percent_of_the_mean_size": 1.6, "mean_absolute_difference_in_changes_between_members_as_percent_of_their_mean_size": 3.6}}}, {"quantity": "the saddle point's enthalpy over the separate reactants at 298 K, in kJ/mol", "methods_and_checks": ["Single points, in Gaussian bases, on PBE0-D3(BJ) structures, with shared vibrational and spin–orbit terms. CCSD(T) is in a triple-zeta basis, with MP2's correction to quadruple zeta. A member may never have been made. The check that follows covers only the members that are marked as within it. A check on 9 measured activation energies (of β-hydride elimination from alkyls of B, Al and Ga, and of the decay of SiH4, Si2H6 and GeH4) missed its marks, as only 5 gave a saddle in PBE0. With ωB97M-V added for such saddles, 9 of the same cases give one, and ωB97M-V is off by a mean of 10 kJ/mol (6.3%), and most on Si2H6, whose saddle lies under its products. Its changes between like molecules are 83% off, and too few are clear for a verdict."], "members": [{"member": "AlH2(NHMe) (Z = H)", "note": "In enthalpy the saddle lies below the separate products, so parting those takes more than this barrier.", "ωB97M-V": 162.2, "PBE0-D3(BJ)": 156.8, "r²SCAN-D4": 146.7, "ωB97M(2)": 166.2, "CCSD(T)": 165.0}, {"member": "AlMe2(NHMe) (Z = Me)", "note": "In enthalpy the saddle lies below the separate products, so parting those takes more than this barrier.", "ωB97M-V": 165.4, "PBE0-D3(BJ)": 161.6, "r²SCAN-D4": 151.1, "ωB97M(2)": 168.4, "CCSD(T)": 167.4}, {"member": "AlCl2(NHMe) (Z = Cl)", "note": "In enthalpy the saddle lies below the separate products, so parting those takes more than this barrier.", "ωB97M-V": 168.2, "PBE0-D3(BJ)": 162.6, "r²SCAN-D4": 153.1, "ωB97M(2)": 172.0, "CCSD(T)": 171.1}, {"member": "Al(NHMe)3 (Z = NHMe, methylamido)", "ωB97M-V": 189.5, "PBE0-D3(BJ)": 185.0, "r²SCAN-D4": 175.0, "ωB97M(2)": 193.2, "CCSD(T)": 193.3}], "agreement": {"margin": 4.0, "all methods": {"on_each_member's_sign": {"agree": 4, "disagree": 0}, "on_each_pair's_order": {"agree": 4, "disagree": 0, "too_close_to_tell": 2}}, "PBE0-D3(BJ) against ωB97M-V": {"on_each_member's_sign": {"agree": 4, "disagree": 0}, "on_each_pair's_order": {"agree": 4, "disagree": 0, "too_close_to_tell": 2}, "mean_difference": -4.82, "mean_absolute_difference_as_percent_of_the_mean_size": 2.8, "mean_absolute_difference_in_changes_between_members_as_percent_of_their_mean_size": 7.4}, "r²SCAN-D4 against ωB97M-V": {"on_each_member's_sign": {"agree": 4, "disagree": 0}, "on_each_pair's_order": {"agree": 4, "disagree": 0, "too_close_to_tell": 2}, "mean_difference": -14.9, "mean_absolute_difference_as_percent_of_the_mean_size": 8.7, "mean_absolute_difference_in_changes_between_members_as_percent_of_their_mean_size": 5.0}, "ωB97M(2) against ωB97M-V": {"on_each_member's_sign": {"agree": 4, "disagree": 0}, "on_each_pair's_order": {"agree": 4, "disagree": 0, "too_close_to_tell": 2}, "mean_difference": 3.62, "mean_absolute_difference_as_percent_of_the_mean_size": 2.1, "mean_absolute_difference_in_changes_between_members_as_percent_of_their_mean_size": 3.7}, "CCSD(T) against ωB97M-V": {"on_each_member's_sign": {"agree": 4, "disagree": 0}, "on_each_pair's_order": {"agree": 4, "disagree": 0, "too_close_to_tell": 2}, "mean_difference": 2.88, "mean_absolute_difference_as_percent_of_the_mean_size": 1.7, "mean_absolute_difference_in_changes_between_members_as_percent_of_their_mean_size": 6.5}}}]}